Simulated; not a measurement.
{"formula": "Ba2BiNbO6", "space_group": "C2/m", "property": "band gap under pressure", "method": {"name": "r²SCAN, from cells of slightly less and more volume with the shape and atoms relaxed, at 0 K", "program": "dft", "known_error": "In our tests of r²SCAN on nine mostly stiff crystals without moments, the gap's dE/d ln V was on average 1.0 eV from the measured one and its dE/dP 7 meV per GPa, though a soft crystal's error per GPa can be many times that."}, "notes": ["The slopes leave out spin–orbit coupling, which can change them.", "The remaining notes are on the crystal's structure and ground state.", "With spin–orbit coupling a gap in r²SCAN is usually too narrow, so it needn't be nearer the real one than the gap without."], "structure": {"cell": {"a": 10.46, "b": 6.044, "c": 6.111, "beta": 125.28}, "sites": [["Ba", "4i", 0.2489, 0, 0.744], ["Bi", "2a", 0, 0, 0], ["Nb", "2d", 0, 0.5, 0.5], ["O", "4i", 0.271, 0, 0.2066], ["O", "8j", 0.0351, 0.2675, 0.3075]], "relaxed_in": "r²SCAN", "starting_structure": "a calculated one from the Alexandria database"}, "values": {"gap_slope_with_pressure_meV_per_GPa": -29.0, "gap_slope_with_log_volume_eV": 3.87, "least_direct_gap_slope_with_log_volume_eV": 3.85, "hydrostatic_bulk_modulus_GPa": 133}, "ground_state": {"method": "r²SCAN", "program": "dft", "energy_above_hull_meV_per_atom": 22, "band_gap_eV": 2.38, "band_gap_with_spin_orbit_eV": 2.01, "magnetic_order": "none"}, "notes_on_the_results": {"notes": ["With 2% less and more volume (steps of 0.02 in ln V), and the shape and atoms relaxed, the pressure changes by +2.79 and −2.55 GPa, which is a bulk modulus of 133 GPa. Each 1% of volume changes a by 0.34%, b by 0.37% and c by 0.26%, and the angles too.", "The r²SCAN gap changes by −80 meV when squeezed and by +75 meV when stretched, so dE/d ln V is 3.87 eV and dE/dP is −29.0 meV per GPa.", "The least direct gap changes by −79 meV when squeezed and by +75 meV when stretched, so its dE/d ln V is 3.85 eV and its dE/dP is −28.9 meV per GPa.", "The remaining notes are on the crystal's structure and ground state.", "Without spin–orbit coupling, a wide gap in r²SCAN of an oxide of Bi is typically within about 10% of the measured edge of absorption."]}, "run_times": {"this_property": ["r²SCAN relaxation in a fixed cell, 7 runs (10 atoms, 6×6×6 k-mesh): from 10 s (2 steps) to 16 s (4 steps) on 16 vCPUs (Intel Xeon), summing to 89 s.", "r²SCAN single point with band energies, 3 runs (10 atoms, bands at 73 k-points): from 17 s (4×4×4 k-mesh) to 17 s (60 k-points) on 4 vCPUs (Intel Xeon), summing to 51 s.", "Together these used 27 vCPU-minutes."]}}